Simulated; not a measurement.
{"formula": "TiN", "space_group": "Fm-3m", "property": "relaxed structure and ground state", "method": {"name": "r²SCAN+D4", "program": "dft", "in_general": "The crystal is relaxed with density functional theory in a plane-wave PAW code, using r²SCAN+D4, with spin. That is r²SCAN, a meta-GGA functional, with the D4 correction for dispersion forces. DFT starts from a learned potential's guess (PET-MAD or PET-OMat) where that lies near the starting structure, and from the starting structure too where the guess goes far. A few collinear magnetic orders are tried wherever a moment survives, and the relaxation keeps the starting symmetry unless such an order lowers it. All this is at 0 K, for perfectly ordered crystals, without zero-point energy, spin–orbit coupling or a Hubbard U. D4 adds an attraction between pairs of atoms, whose strength goes by their elements, their numbers of neighbours and their estimated charges, and a term for triples. For many elements the pairs' strength can change abruptly with the number of neighbours, which put steps of up to 40 meV per atom in the energies of their measured crystals as we scaled the cells. Such steps turned up with Be, Na, Mg, K, Ca, Cr, Mn, Fe, Co, Ni, Rb, Sr, Tc, Ru, Pd, In, Sn, Cs, Ba, Eu, Re, Os, Tl and Pb, though seldom with some of them. Smaller ones, of up to about 7 meV per atom, also turned up with some of the other elements, most often Mo and W."}, "values": {"volume_Å3_per_atom": 9.39, "density_g_per_cm3": 5.47, "formation_energy_eV_per_atom": -2.031, "band_gap_eV": 0.0, "magnetic_order": "none"}, "structure": {"cell": {"a": 4.22}, "sites": [["Ti", "4a", 0, 0, 0], ["N", "4b", 0.5, 0.5, 0.5]], "relaxed_in": "r²SCAN+D4", "starting_structure": "a measured one from the Crystallography Open Database", "before_relaxation": {"space_group": "Fm-3m", "cell": {"a": 4.238}, "sites": [["Ti", "4a", 0, 0, 0], ["N", "4b", 0.5, 0.5, 0.5]]}}, "measured": ["Measured at an unlisted temperature: a = 4.238 Å (Acta Chemica Scandinavica, 1954; COD 1100036). The relaxed volume is 1.3% smaller."], "notes_on_the_results": {"notes": ["Relaxed TiN: space group Fm-3m, 2 atoms in the primitive cell, 9.39 Å³ per atom, 5.47 g/cm³", "Neighbours: Ti has 6 N at 2.11 Å and 12 Ti at 2.98 Å [TiN₆ octahedron]. N has 6 Ti at 2.11 Å.", "Formation energy: −2.031 eV per atom, from ω-Ti (space group P6/mmm; r²SCAN+D4 puts this form 18 meV per atom lower than hcp Ti) and N₂ molecules.", "Magnetism: no moments. No lower state came from starting with parallel spins.", "Band gap (r²SCAN+D4): none, so it is a metal. The density of states at the Fermi level, averaged over about 0.1 eV, is 0.40 per eV per atom."]}, "run_times": {"this_calculation": ["r²SCAN+D4 single point, 4 runs (2 atoms): from 1 s (14×14×14 k-mesh, light settings) to 11 s (14×14×14 k-mesh, spin-polarised, light settings) on 4 vCPUs (Intel Xeon), summing to 21 s.", "r²SCAN+D4 relaxation, 2 runs (2 atoms, 4 steps): 4 s (17×17×17 k-mesh) and 18 s (22×22×22 k-mesh) on 4 vCPUs (Intel Xeon).", "r²SCAN+D4 single point with band energies (2 atoms, 13×13×13 k-mesh, bands at 332 k-points): 2 s on 4 vCPUs (Intel Xeon).", "Together these used 3.0 vCPU-minutes."]}}